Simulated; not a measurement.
{"step": "CH3CH2CHCH2* → CH3CHCHCH2* + H*", "face": "Rh(100)", "about": "Part of a network of reactions for the thermal atomic layer deposition of Rh on itself. The slab was cut from the crystal at rev-vdW-DF2's lattice (a = 3.811 Å), and is 7.6 Å thick, with its lowest 60% of atoms held. In rev-vdW-DF2 its surface energy is 14% above that of the lowest face that was tried, (111). In rev-vdW-DF2's tests of this slab with Cl, CO and an adatom, a finer k-mesh than the energies' moved an energy of adsorption by up to 0.01 eV (0.6%), a wider cell (where the site was the same) by 0.007 eV (0.4%), and more held layers by 0.02 eV (1.1%), where the percentages are of those energies' mean size.", "method": "Plane-wave PAW DFT in our DFT code. rev-vdW-DF2 made the structures and vibrations, from starts that learned potentials proposed, and r²SCAN+rVV10, optB88-vdW and RPBE are single points on those structures. optB88-vdW is close kin to rev-vdW-DF2, so their agreement shows little, and RPBE has no dispersion, so it binds large fragments too weakly. A star marks what is adsorbed. Each fragment is alone in its cell on a clean face, where a film that grows is crowded and rough. Energies are electronic, with no zero-point energy unless they say so. The slab is Rh80, with its lowest 48 atoms held, in a cell of 1.16 nm² by 25 Å, with a dipole correction. Its k-mesh is 2×2 shifted for structures and 3×3 for energies, which are extrapolated from a Gaussian smearing of 0.2 eV. Each energy had a search for lower electronic states. rev-vdW-DF2's also tested for a magnet, and the other methods have spin only where it found one. Wavenumbers are with the slab held still, so by the reduced mass the stretch of a bond to one of its atoms is too low, by up to about half where that atom is much the lighter. Reactants and products are each at their lowest found, and apart, from runs that aren't among those timed here. Free molecules and solids were relaxed in rev-vdW-DF2 too, in cells and meshes of their own, and each method has one cutoff for them and the slab. Atoms count as bonded within 1.22 times the sum of their covalent radii plus 0.1 Å, and hollows of different stacking aren't told apart.", "search": "The learned potential PET-MAD began 18 scans and 40 guesses with the bonds half made, and refined the lowest, which it also tried at 24 other places. Another learned potential climbed from 32 copies of the lowest tops. DFT tried 4 of the lowest paths, and a lower one may exist. Moves between sites and conformers are taken to be faster than the step. One calculator jumped between all these structures, which is the likely cause of any warning on its trajectory's energy.", "known_errors": ["Against 15 barriers of small molecules on Ru, Rh, Ir and NiAl, derived from measurements (three are those of functionals that match molecular beams, one of them RPBE), the mean absolute error was 0.41 eV (46% of the mean size) in rev-vdW-DF2, 0.50 (55%) in r²SCAN+rVV10, 0.35 (39%) in optB88-vdW and 0.16 (18%) in RPBE. On average rev-vdW-DF2 put the 7 from the gas 0.56 eV (77%) too low, the 5 splittings on the surface 0.29 eV (31%) too low and the 3 recombinations 0.28 eV (22%) too high. In rev-vdW-DF2, 29 differences between them of over 0.2 eV (0.87 on average) were 58% off, and 86% had the right sign. So rev-vdW-DF2 missed our pass mark (0.2 eV and 25%, with differences under 50% off and 85% right in sign). RPBE met it. Trends between faces are barely tested. No measured case had a halogen, a precursor or a large ligand, or was on Mo or a silicide.", "A random 162 steps were searched again on PET-MAD alone, about three times as hard and from another seed. In rev-vdW-DF2 its top was over 0.1 eV lower (about 14% of a typical barrier) in 24, and that much higher in 11. Only 10 of the lower ones were converged saddles that lead to the products, and those were at most 0.5 eV lower.", "As a test of the program alone, VASP made r²SCAN+rVV10 single points on the same structures for 1099 steps of smaller fragments without spin. Its barriers differed from our DFT code's by a mean 0.004 eV (0.6% of their mean size), and by at most 0.03."], "outcome": "The top is a saddle that was converged on DFT's forces, with a negative curvature along its mode. DFT relaxations from its two sides gave the structures before and after it. Those could stop at 0.05 eV/Å, so either may be a shelf and no true minimum.", "top_above_the_reactants_eV": {"rev-vdW-DF2": 0.17, "r²SCAN+rVV10": 0.14, "optB88-vdW": 0.24, "RPBE": 0.21, "range": "0.10 eV, 53% of their mean size (0.10 eV without RPBE)"}, "top_above_the_free_molecule_eV": {"rev-vdW-DF2": -1.36, "r²SCAN+rVV10": -1.69, "optB88-vdW": -1.28, "RPBE": -0.1, "range": "1.59 eV, 144% of their mean size (0.41 eV without RPBE)", "signs": "agree"}, "reaction_energy_eV": {"rev-vdW-DF2": -0.5, "r²SCAN+rVV10": -0.61, "optB88-vdW": -0.45, "RPBE": -0.36, "range": "0.25 eV, 52% of their mean size (0.16 eV without RPBE)", "signs": "agree"}, "rates": {"about": "By transition-state theory, at kT/h over the highest in free energy of the top and the two sides, with no tunnelling, diffusion or count of equivalent paths. Where two fragments meet, a constant is per site, and is to be multiplied by both coverages. The adsorbate's atoms vibrate harmonically on a rigid slab, with imaginary modes and those under 50 cm⁻¹ raised to that, which understates the entropy of what is loosely bound.", "°C": [200, 300, 400], "forward": {"rev-vdW-DF2_zero_point_change_to_the_top_eV": -0.08, "rev-vdW-DF2_prefactor_over_the_top_at_300_°C_per_s": "4.7e+12", "log10_rate_constant_per_s": {"rev-vdW-DF2": [11.7, 11.9, 12.1], "r²SCAN+rVV10": [12.1, 12.2, 12.3], "optB88-vdW": [11.0, 11.3, 11.6], "RPBE": [11.3, 11.5, 11.8], "range": [1.1, 0.9, 0.7], "range_without_RPBE": [1.1, 0.9, 0.7]}}, "backward": {"rev-vdW-DF2_zero_point_change_to_the_top_eV": 0.02, "rev-vdW-DF2_prefactor_over_the_top_at_300_°C_per_s": "4.1e+12", "log10_rate_constant_per_s": {"rev-vdW-DF2": [5.2, 6.5, 7.4], "r²SCAN+rVV10": [4.4, 5.9, 6.9], "optB88-vdW": [5.0, 6.4, 7.3], "RPBE": [6.3, 7.4, 8.2], "range": [1.9, 1.5, 1.3], "range_without_RPBE": [0.8, 0.6, 0.5]}}, "from_the_gas": {"about": "Of an ideal gas that is trapped at every collision, and then either leaves or takes this step, on 15 sites a nm².", "collisions_per_site_and_s_at_10_Pa": [11000.0, 9800.0, 9000.0], "log10_chance_per_collision": {"rev-vdW-DF2": [0.0, 0.0, 0.0], "r²SCAN+rVV10": [0.0, 0.0, 0.0], "optB88-vdW": [0.0, 0.0, 0.0], "RPBE": [-2.8, -3.0, -3.2], "range": [2.8, 3.0, 3.2], "range_without_RPBE": [0.0, 0.0, 0.0]}}}, "in_rev-vdW-DF2": {"apart": {"CH3CH2CHCH2*": "C to 1 Rh (×2)", "CH3CHCHCH2*": "C to 1 Rh (×3)", "H*": "H to 2 Rh"}, "along_the_path": {"before": {"eV_against_the_top_on_the_structures_mesh": -0.02, "parting_C6–H7_Å": 1.24, "bonded": "C to 1 Rh (×3); H to 1 Rh"}, "top": {"eV_against_the_top_on_the_structures_mesh": 0.0, "parting_C6–H7_Å": 1.39, "bonded": "C to 1 Rh (×3); H to 1 Rh"}, "after": {"eV_against_the_top_on_the_structures_mesh": -0.63, "parting_C6–H7_Å": 3.5, "bonded": "C to 1 Rh (×3); H to 2 Rh"}}, "at_the_top": {"bonds_to_the_slab_Å": {"C1–Rh(s)": [2.12], "C4–Rh(s)": [2.2], "C6–Rh(s)": [2.28], "H7–Rh(s)": [1.72]}, "own_bonds_Å": {"C1–C4": 1.45, "C4–C6": 1.46, "C6–H7": 1.39, "C6–C9": 1.52}, "bader_charge_e": -0.02, "bader_charges_e": {"C1": -0.1, "C4": -0.08, "C6": -0.05, "C9": 0.04}, "work_function_eV": {"clean": 5.37, "with_it": 4.59}, "d_band_centre_of_the_bonded_atoms_when_clean_eV": -1.7, "largest_move_of_a_slab_atom_Å": 0.22, "wavenumbers_cm-1": "445i 51 72 96 147 232 299 322 430 451 550 636 655 860 875 934 977 1008 1046 1111 1158 1177 1264 1356 1371 1411 1430 1437 1613 2932 2951 2974 2985 3006 3016 3031", "structure_Å": "C1 0.00 0.00 2.13; H2 -1.05 0.05 2.44; H3 0.61 0.81 2.55; C4 0.60 -1.32 2.15; H5 1.69 -1.34 2.31; C6 -0.10 -2.56 2.46; H7 -0.34 -3.42 1.39; H8 -1.15 -2.42 2.75; C9 0.65 -3.57 3.32; H10 0.15 -4.55 3.32; H11 0.70 -3.19 4.35; H12 1.67 -3.72 2.94; Rh(s) 0.12 0.41 0.06; Rh(s) 0.18 -2.28 0.21"}}, "notes": ["No barrier was sought between the gas and its adsorbed state."], "run_times": ["a search for a fragment's poses with the learned potential PET-MAD (92 atoms): 792 s on 16 vCPUs (Intel Xeon).", "a search for a step's saddles with the learned potential PET-MAD (92 atoms): 1,867 s on 16 vCPUs (Intel Xeon).", "rev-vdW-DF2 search for a saddle and its ends in our DFT code, with the learned potential PET-MAD choosing the steps, 2 runs (92 atoms): 754 to 2,915 s each on 16 vCPUs (Intel Xeon).", "rev-vdW-DF2 relaxation of a slab in our DFT code (80 atoms): 67 s on 16 vCPUs (Intel Xeon).", "rev-vdW-DF2 single point on a slab in our DFT code, with a search for lower electronic states, 3 runs (80 to 92 atoms): 36 to 632 s each on 16 vCPUs (AMD EPYC, Intel Xeon).", "r²SCAN+rVV10 single point on a slab in our DFT code, with a search for lower electronic states, 2 runs (80 to 92 atoms): 157 to 292 s each on 16 vCPUs (AMD EPYC, Intel Xeon).", "optB88-vdW single point on a slab in our DFT code, with a search for lower electronic states, 2 runs (80 to 92 atoms): 129 to 155 s each on 16 vCPUs (Intel Xeon).", "RPBE single point on a slab in our DFT code, with a search for lower electronic states, 2 runs (80 to 92 atoms): 56 to 153 s each on 16 vCPUs (AMD EPYC, Intel Xeon).", "searches for saddles and their ends with a learned potential, and not DFT (92 atoms): 15 s on one shared H100.", "rev-vdW-DF2 force constants of an adsorbate by finite differences in our DFT code, 2 runs (92 atoms): 907 to 1,157 s each on 16 vCPUs (AMD EPYC)."]}